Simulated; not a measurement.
{"formula": "C8H9F2N3O4", "space_group": "P2_1", "property": "orbital make-up of the electronic states", "method": {"name": "r²SCAN+rVV10, with Löwdin's projections of the states", "program": "our DFT code", "known_error": "In our tests on 61 crystals, our DFT code and VASP agreed within 0.05 eV on a centre and 1 point on a share nine times in ten, but another choice of orbitals often changes a share by 10 to 60% of itself, and typically moves a centre by 0.1 eV, or by 0.3 for an early metal's d and 0.7 for a metal's p."}, "notes": ["Our DFT code projects the states on free atoms' orbitals, made orthogonal by Löwdin's method, and our own script averages over energy, so counts and shares are approximate.", "A shell's centre is the mean energy of the middle 80% of its filled states, over all its element's atoms, and its marks are the means around their 10% and 90% points. Its count includes its share of the bonds, so a formally empty shell has one too.", "Energies are from the valence-band top, and states are counted down to −12 eV. A shell may have gaps between its marks, so its centre is a mean and needn't be a level. Weight in a distant band can pull a mark far out, and the centre too.", "The shares of the highest filled and the lowest empty state are means over any states that are degenerate with them. Those within 0.3 eV can differ, since a flatter band nearby can outweigh that state.", "The rest of the states lies in shells that aren't named, such as most elements' outer s, or in no orbital, as between the atoms.", "The remaining notes are on the crystal's structure and ground state.", "In a crystal of molecules, the gap in r²SCAN+rVV10 was typically 35 to 45% narrower than by G₀W₀ in our tests."], "caution": "Some of these results are doubtful; see the notes after them.", "values": {"filled_shells": {"C 2p": {"electrons_per_atom": 2.3, "centre_eV": -5.56, "lower_mark_eV": -9.5, "upper_mark_eV": -1.5}, "H 1s": {"electrons_per_atom": 0.7, "centre_eV": -5.53, "lower_mark_eV": -9.9, "upper_mark_eV": -1.4}, "O 2p": {"electrons_per_atom": 4.6, "centre_eV": -3.07, "lower_mark_eV": -7.2, "upper_mark_eV": -0.4}, "N 2p": {"electrons_per_atom": 3.3, "centre_eV": -4.98, "lower_mark_eV": -10.5, "upper_mark_eV": -0.6}, "F 2p": {"electrons_per_atom": 5.3, "centre_eV": -4.61, "lower_mark_eV": -8.0, "upper_mark_eV": -2.1}}, "shares_within_0.3_eV_of_the_valence_band_top_percent": {"O 2p": 47, "N 2p": 23, "C 2p": 21, "H 1s": 5, "F 2p": 2, "the rest": 2}, "shares_within_0.3_eV_of_the_conduction_band_bottom_percent": {"N 2p": 47, "C 2p": 36, "O 2p": 12, "H 1s": 1, "the rest": 4}, "shares_of_the_highest_filled_state_percent": {"O 2p": 36, "N 2p": 35, "C 2p": 24, "F 2p": 2, "H 1s": 1, "the rest": 2}, "shares_of_the_lowest_empty_state_percent": {"N 2p": 46, "C 2p": 38, "O 2p": 11, "H 1s": 1, "the rest": 4}}, "structure": {"cell": {"a": 8.527, "b": 5.441, "c": 10.001, "beta": 102.8}, "sites": [["C", "2a", 0.051, 0, 0.3145], ["C", "2a", 0.1429, -0.0003, 0.4629], ["C", "2a", 0.1634, 0.139, 0.2391], ["C", "2a", 0.1975, 0.0773, 0.004], ["C", "2a", 0.2477, 0.225, 0.4679], ["C", "2a", 0.3463, 0.6433, 0.103], ["C", "2a", 0.3496, 0.7164, 0.9635], ["C", "2a", 0.387, 0.2339, 0.5914], ["H", "2a", 0.0152, 0.8193, 0.2718], ["H", "2a", 0.0652, 0.0013, 0.5359], ["H", "2a", 0.0999, 0.2974, 0.1854], ["H", "2a", 0.1729, 0.3885, 0.4693], ["H", "2a", 0.2709, 1, 0.8274], ["H", "2a", 0.3419, 0.3761, 0.7608], ["H", "2a", 0.4013, 0.4714, 0.1434], ["H", "2a", 0.4667, 0.0763, 0.5926], ["H", "2a", 0.4571, 0.4017, 0.5919], ["O", "2a", 0.1261, 0.2664, 0.9625], ["O", "2a", 0.2995, 0.2139, 0.341], ["O", "2a", 0.3172, 0.2245, 0.7086], ["O", "2a", 0.4206, 0.6036, 0.8882], ["N", "2a", 0.2176, 0.9933, 0.1377], ["N", "2a", 0.2661, 0.9281, 0.9219], ["N", "2a", 0.2847, 0.7771, 0.184], ["F", "2a", 0.0869, 0.642, 0.694], ["F", "2a", 0.2392, 0.7908, 0.4862]], "relaxed_in": "r²SCAN+rVV10", "starting_structure": "a measured one from the Crystallography Open Database"}, "ground_state": {"method": "r²SCAN+rVV10", "program": "our DFT code", "energy_above_hull_meV_per_atom": 304, "magnetic_order": "none"}, "notes_on_the_results": {"notes": ["What a shell has below the lowest energy that is counted, as in the 2s bands of N, O and F, is left out, so its count can be short. That limit may run through a band here, so the marks and centres of N 2p may depend on it.", "The remaining notes are on the crystal's structure and ground state.", "Its volume ends 8% smaller than in the measured structure from which it began. The calculation leaves out thermal and zero-point expansion."]}, "run_times": {"this_property": ["Our DFT code, r²SCAN+rVV10 single point with density of states (52 atoms, 45 k-points, 420-point k-mesh for the density of states): 91 s on 16 vCPUs (AMD EPYC)."]}}